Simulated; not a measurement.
{"formula": "BiRh(SeO3)3", "space_group": "P2_12_12_1", "property": "relaxed structure and formation energy", "method": {"name": "r²SCAN", "program": "dft", "known_error": "On oxides and halides in our tests, it missed measured formation enthalpies by 0.07 eV per atom and volumes by 1% on average. Its competing phases and elements may have used any of our builds. Put on one zero, their energies agreed within 0.13 meV per atom in nine of ten, but about one magnetic run in fifty ended in another state."}, "notes": ["A learned potential took the relaxation's first steps, and DFT finished it. No distortion of lower symmetry was looked for, except any that an order of spins or orbitals brings, so the crystal may be unstable against one.", "The values with spin–orbit coupling rest on a further run, with no atom moved. All the others leave it out. In our tests on four compounds of Pb, formation energies lay 0.12 eV per atom below measured enthalpies on average without the coupling, and 0.03 below with it.", "The hull is built from a list of measured and predicted phases of these elements, in the same method. Most of those were relaxed by a learned potential and then loosely by DFT, which in a few left the potential's cell as it was.", "In our tests the cohesive energies of 22 transition metals missed by 0.4 eV per atom on average, and a compound carries its elements' errors in proportion.", "Without spin–orbit coupling, which lowers free atoms of Tl, Pb, Bi and Po, the cohesive energy is too high.", "A label such as Se1 counts that element's sites, in the structure's order.", "Our list of phases has no other structure of this formula, so none was compared.", "In our tests on compounds of Rh, Ir, Pd, Pt or Au with oxygen or a halogen, the gap in r²SCAN was typically 30 to 50% narrower than HSE06's, which may itself be too wide.", "With spin–orbit coupling a gap in r²SCAN is usually too narrow, so it needn't be nearer the real one than the gap without."], "caution": "Some of these results are doubtful; see the notes after them.", "values": {"formation_energy_eV_per_atom": -0.943, "energy_above_hull_meV_per_atom": 0, "cohesive_energy_eV_per_atom": 3.86, "band_gap_eV": 1.92, "gap_is_direct": false, "least_direct_gap_eV": 1.93, "density_g_per_cm3": 5.49, "volume_Å3_per_atom": 14.97, "magnetic_order": "none", "formation_energy_with_spin_orbit_eV_per_atom": -0.905, "band_gap_with_spin_orbit_eV": 1.72, "least_direct_gap_with_spin_orbit_eV": 1.72, "dimensions_of_bonding": 3, "is_polar": false, "nearest_neighbours_Å": {"Se–O": 1.7, "Rh–O": 2.0, "Bi–O": 2.19}, "neighbours": {"Bi": "8 O at 2.19 to 2.98 Å [1 more O at 3.37 Å]", "Rh": "6 O at 2.00 to 2.05 Å [RhO₆ octahedron, angles 82 to 99°]", "Se1, Se2 and Se3": "3 O at 1.70 to 1.74 Å [SeO₃ trigonal pyramid]", "O1, O2 and O5": "1 Se at 1.70 to 1.71 Å and 1 Rh at 2.00 to 2.04 Å (Se–O–Rh 116 to 133°)", "O3": "1 Se at 1.74 Å and 2 Bi at 2.35 and 2.59 Å", "O4": "1 Se at 1.73 Å and 2 Bi at 2.25 and 2.63 Å", "O6 and O8": "1 Se at 1.72 to 1.73 Å, 1 Rh at 2.02 to 2.04 Å (Se–O–Rh 117 to 130°) and 1 Bi at 2.73 to 2.98 Å", "O7": "1 Se at 1.74 Å, 1 Rh at 2.05 Å (Se–O–Rh 114°) and 1 Bi at 2.59 Å", "O9": "1 Se at 1.71 Å and 1 Bi at 2.19 Å (Se–O–Bi 144°)"}, "shortest_distances_of_other_pairs_Å": {"Bi–Rh": 3.84, "Bi–Bi": 3.93}, "lowest_mixture_of_other_formulas": [{"formula": "Bi2(SeO3)3", "space_group": "P2_1/c", "share_of_atoms": 0.5, "formation_energy_eV_per_atom": -1.053, "structure_is_from": "the Materials Project"}, {"formula": "SeO2", "space_group": "P4_2/mbc", "share_of_atoms": 0.286, "formation_energy_eV_per_atom": -0.705, "structure_is_from": "the Materials Project"}, {"formula": "RhO2", "space_group": "P4_2/mnm", "share_of_atoms": 0.196, "formation_energy_eV_per_atom": -0.956, "structure_is_from": "the Materials Project"}, {"formula": "RhSe2", "space_group": "Pnma", "share_of_atoms": 0.018, "formation_energy_eV_per_atom": -0.517, "structure_is_from": "the Materials Project"}], "energy_above_that_mixture_meV_per_atom": -18}, "structure": {"cell": {"a": 7.568, "b": 8.69, "c": 12.748}, "sites": [["Bi", "4a", 0.2213, 0.2038, 0.4721], ["Rh", "4a", 0.2478, 0.7761, 0.6722], ["Se", "4a", 0.0655, 0.4499, 0.6784], ["Se", "4a", 0.0693, 0.9033, 0.2253], ["Se", "4a", 0.0887, 0.4054, 0.9555], ["O", "4a", 0.0317, 0.6427, 0.6717], ["O", "4a", 0.0405, 0.0788, 0.1679], ["O", "4a", 0.0419, 0.3947, 0.5483], ["O", "4a", 0.0817, 0.6042, 0.9532], ["O", "4a", 0.1292, 0.3873, 0.0859], ["O", "4a", 0.1382, 0.8868, 0.5465], ["O", "4a", 0.1452, 0.3393, 0.2967], ["O", "4a", 0.1507, 0.9104, 0.7878], ["O", "4a", 0.1748, 0.7947, 0.1325]], "relaxed_in": "r²SCAN", "before_relaxation": {"source": "a guess, made by putting other elements into another crystal's structure, and relaxing or resizing it with learned potentials", "space_group": "P2_12_12_1", "cell": {"a": 7.589, "b": 8.696, "c": 12.787}, "sites": [["Bi", "4a", 0.218, 0.2022, 0.4714], ["Rh", "4a", 0.2484, 0.7767, 0.6728], ["Se", "4a", 0.0673, 0.4484, 0.6782], ["Se", "4a", 0.07, 0.9011, 0.2245], ["Se", "4a", 0.0886, 0.4065, 0.9561], ["O", "4a", 0.0337, 0.6411, 0.6727], ["O", "4a", 0.0398, 0.0777, 0.1697], ["O", "4a", 0.0447, 0.3938, 0.5485], ["O", "4a", 0.0834, 0.6052, 0.9541], ["O", "4a", 0.1257, 0.3858, 0.086], ["O", "4a", 0.1381, 0.8885, 0.5469], ["O", "4a", 0.1452, 0.3378, 0.2976], ["O", "4a", 0.1492, 0.9092, 0.7888], ["O", "4a", 0.1712, 0.7934, 0.1303]]}}, "notes_on_the_results": {"notes": ["Through its 8 O, Bi shares edges with 2 Bi, 1 Rh and 2 Se, and corners with 1 Rh and 4 Se. Through its 6 O, Rh shares an edge with 1 Bi, and corners with 1 Bi and 6 Se. Through their 3 O, Se1 and Se3 each share an edge with 1 Bi, and corners with 1 Bi and 2 Rh. Through its 3 O, Se2 shares corners with 2 Bi and 2 Rh.", "The formation energy is relative to rhombohedral Bi, fcc Rh, trigonal Se and O₂ molecules.", "The relaxed crystal is itself among the listed phases, one built by analogy with a form of BiFeSe₃O₉.", "No moments survive from a start with parallel spins.", "The band gap is indirect, from the zone-boundary point k = (0, 0, 0.5) to a point near k = (0.24, 0, 0). The least direct gap lies at a point near k = (0.22, 0, 0). Here k is in the reciprocal axes of the conventional cell.", "Its band edges weren't searched for again with spin–orbit coupling, so its gap with that may be too wide."]}, "run_times": {"relaxation_and_ground_state": ["The learned potential PET-MAD, first guess at the structure, which DFT may not use (56 atoms): 28 s on 4 vCPUs (AMD EPYC).", "r²SCAN single point, 2 runs (56 atoms): 37 s (48 k-points) and 46 s (18 k-points, spin-polarised) on 16 vCPUs (AMD EPYC).", "r²SCAN single point (56 atoms, 8 k-points): 28 s on 4 vCPUs (AMD EPYC).", "r²SCAN relaxation (56 atoms, 18 k-points, 7 steps): 48 s on 16 vCPUs (AMD EPYC).", "r²SCAN single point with band energies, 3 runs (56 atoms, 18 k-points): from 35 s (bands at 11 k-points) to 75 s (bands at 45 k-points) on 16 vCPUs (AMD EPYC), summing to 2.8 min.", "r²SCAN+SOC single point with band energies (56 atoms, 8 k-points, bands at 15 k-points): 2.1 min on 16 vCPUs (AMD EPYC).", "Together these used 2.0 vCPU-hours."]}}